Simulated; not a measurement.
{"formula": "ScV2O4", "space_group": "I4_1/amd", "property": "magnetocrystalline anisotropy and orbital moments", "method": {"name": "r²SCAN with spin–orbit coupling, in the projected form, by second variation, without the spins' canting", "program": "dft", "known_error": "Our tests hardly cover such a crystal, and so don't give its error. r²SCAN has no unique form for spins that can tilt. On 60 random magnets with small cells, in the DFT code but with older PAW data and coarser k-meshes, the spin–orbit part in its multicollinear form, which we trust less, differed from the projected form's by a median of 21%, and had the other sign for 6."}, "notes": ["The anisotropy is for 0 K, and includes the dipolar energy. We haven't tested the orbital moments against measurements.", "The remaining notes are on the crystal's structure and ground state.", "r²SCAN+U can choose the wrong magnetic order, or give one to a crystal that really has none."], "caution": "Some of these results are doubtful; see the notes after them.", "structure": {"origin_choice": 2, "cell": {"a": 5.995, "c": 8.836}, "sites": [["Sc", "4a", 0, 0.75, 0.125], ["V", "8d", 0, 0, 0.5], ["O", "16h", 0, 0.0131, 0.2615]], "relaxed_in": "r²SCAN+U (U = 1 eV on V)", "starting_structure": "a calculated one from the Open Quantum Materials Database"}, "values": {"anisotropy_constant_MJ_per_m3": -0.44, "anisotropy_energy_meV_per_magnetic_atom": -0.11, "easy_plane_at_right_angles_to": "c", "direction_is_clear_of_the_known_error": null, "orbital_moments_μB": {"spins along c": {"V": -0.014}, "spins along a": {"V": -0.032}}}, "ground_state": {"method": "r²SCAN+U", "program": "dft", "energy_above_hull_meV_per_atom": 27, "magnetic_order": "antiferromagnetic"}, "notes_on_the_results": {"notes": ["In the calculated order, spins are parallel out to 3.00 Å, and opposed in all of the V–V pairs at 3.06 Å. The real crystal's pattern can be another.", "These values may be far off, even in sign, since it is an insulator whose V has 2 of one spin's d orbitals, and none of the other's, over 80% full.", "Spin–orbit coupling is added to the collinear state by second variation. In r²SCAN the spin moments within atomic spheres are V ±1.81 μB. This calculation leaves out the U, so its moments and gap differ from the ground state's. Without spin–orbit coupling, and on a rough k-mesh, the gap is about 0.3 eV, though the ground state's bands touch or overlap between its points.", "The spins come out lying in the plane at right angles to c. Along c they cost 0.110 meV per magnetic atom more, so K = −0.44 MJ/m³. In our tests on insulators semilocal functionals have missed by as much as this K, so which direction is easiest is in some doubt.", "In meV per magnetic atom, the energy along a less that along c is made of −0.086 from spin–orbit coupling in second variation and −0.024 from the dipolar fields between the atoms (without a sample's shape). Half the change in each element's spin–orbit energy is Sc +0.000, V −0.083, O −0.003. That splits what two elements cause together equally between them, and would add up to the first part if second order were exact.", "Orbital moments are means over a site's atoms, projected on orthogonalised (Löwdin) atomic orbitals, in second variation, and positive where parallel to the atom's spin.", "The dipolar part is summed over the spin density of the run without spin–orbit coupling. It leaves out each atom's field on itself, taking an atom to be all the points that lie nearest to it. With touching spheres as the atoms, it would be −0.023 meV per magnetic atom, in place of −0.024.", "In its projected form, r²SCAN sees the spin density only along the direction that is being tested, so a tilt of the spins away from that direction has no exchange field. Symmetry lets the spins cant when they lie along some of these directions. The projected form leaves out the energy of that canting, which can exceed the whole anisotropy, and reverse its sign. Second variation in the multicollinear form, which includes canting but can also give an ion a false anisotropy, above all one of spin ½, would make the whole energy along a less that along c −0.033 meV per magnetic atom, in place of −0.110.", "The finest k-mesh has 1,000 points, with a smearing of 0.05 eV. The directions are compared by their free energies at that smearing. The PAW data and the cutoff, of 594 eV, are the defaults of the DFT code.", "The remaining notes are on the crystal's structure and ground state.", "The crystal comes out as a metal with its U, which suits insulators: a U favours moments, and an order of charges or orbitals that would open a gap can be missed."]}, "run_times": {"this_property": ["r²SCAN single point (14 atoms, 5×5×5 k-mesh, spin-polarised): 26 s on 4 vCPUs (Intel Xeon).", "NumPy and SciPy, dipolar sum over the spin density: 11 s on 4 vCPUs (Intel Xeon).", "r²SCAN single point with force-theorem magnetic anisotropy, continued from the converged state, 2 runs (14 atoms, 5×5×5 k-mesh, 10×10×10 k-mesh for the non-self-consistent bands, spin-polarised): 3.9 to 4.7 min each on 4 vCPUs (Intel Xeon).", "Together these used 37 vCPU-minutes."]}}